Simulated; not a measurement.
{"formula": "BaTi4O9", "space_group": "Pmmn", "property": "the electronic and static permittivities, Born charges and optical vibrations at Γ", "method": {"name": "the dielectric response, starting from the crystal as relaxed in PBEsol", "program": "our DFT code", "run_in": "PBEsol", "as_run": ["Our DFT code calculated the response to a field and the vibrations at Γ by perturbation theory in PBEsol, for the relaxed crystal."], "by_quantity": ["birefringence: PBEsol, of the electrons alone, at long wavelengths; in size", "refractive index: PBEsol, of the electrons alone, at long wavelengths"], "in_general": "Perturbation theory gives the electronic permittivity and, except in most magnets, the Born charges. Where it can't take the ground state's functional, another stands in. Harmonic vibrations give the ions' part. Against measurements, r²SCAN's electronic permittivity was typically 5% off (HSE06's 2%), at worst 31% high or 66% low, and the top frequency 3%. Across 120 crystals, r²SCAN's static permittivity was typically 4% off below 20, and 21% above. Our DFT code gives the electrons' response and force constants. A repeat uses VASP. Our own scripts take slopes where runs give only forces or Berry phases, impose symmetry and sum rules, find the modes, and apply Gonze and Lee's formulas."}, "notes": ["Our DFT code calculated the response to a field and the vibrations at Γ by perturbation theory in PBEsol, for the relaxed crystal."], "values": {"electronic_permittivity": 5.76, "static_permittivity": 57.1, "refractive_index": 2.399, "birefringence": 0.078, "lowest_optical_vibration_at_Γ_in_cm⁻¹": 42, "highest_vibration_at_Γ_without_the_longitudinal_shift_in_cm⁻¹": 868, "highest_vibration_at_Γ_with_the_longitudinal_shift_in_cm⁻¹": 933}, "structure": {"origin_choice": 2, "cell": {"a": 3.771, "b": 14.51, "c": 6.298}, "sites": [["Ba", "2a", 0.25, 0.25, 0.215], ["Ti", "4e", 0.25, 0.5383, 0.6933], ["Ti", "4e", 0.25, 0.6282, 0.2466], ["O", "2b", 0.25, 0.75, 0.1589], ["O", "4e", 0.25, 0.0105, 0.35], ["O", "4e", 0.25, 0.0993, 0.7588], ["O", "4e", 0.25, 0.5956, 0.9383], ["O", "4e", 0.25, 0.6521, 0.5437]], "relaxed_in": "PBEsol", "starting_structure": "a calculated one from the Materials Project"}, "notes_on_the_results": {"notes": ["Electronic permittivity ε∞, with the ions held: 5.82 along a, 5.53 along b and 5.91 along c, with a mean of 5.76. Well below the gap and above the vibrations, the mean gives a refractive index of 2.399, and the birefringence is 0.078.", "Born charges in e, as means over directions, with their range over an element's sites: Ba +2.96, Ti +5.07 to +6.46, O −3.21 to −2.72.", "Static permittivity, with the ions free and the cell held: 71.9 along a, 46.8 along b and 52.5 along c, with a mean of 57.1. Of the 51.3 that the ions add to the mean, 7.47 comes from the vibration at 50 cm⁻¹ (kinetic energy 70% Ba, 17% O and 13% Ti), 7.19 from that at 59 cm⁻¹ (69% Ba, 18% O and 13% Ti) and 6.77 from that at 124 cm⁻¹ (63% Ti and 36% O). The lowest vibration that adds 0.1 or more is at 49 cm⁻¹ (40% O, 35% Ti and 25% Ba), and adds 5.03. The polar vibrations' mean frequency, weighted by what each adds and taken over inverse squares, is 78 cm⁻¹.", "Optical vibrations at Γ, without the longitudinal shift, run from 42 to 868 cm⁻¹, and number 81. The lowest one's kinetic energy is 99% Ba, and the highest one's 89% O and 11% Ti. With the field that a long polar wave brings, the highest frequency in any direction is 933 cm⁻¹, and that vibration's kinetic energy is 81% O and 19% Ti."]}, "run_times": {"this_calculation": ["Our DFT code, PBEsol DFPT Γ-point phonons, permittivity and Born charges with their ground state (28 atoms, 24 k-points, further k-points of its own for the field's response): 56 s on 16 vCPUs (AMD EPYC).", "Our DFT code, PBEsol DFPT Γ-point phonons with their ground state (28 atoms, 112 k-points): 1.7 min on 16 vCPUs (AMD EPYC).", "Together these used 42 vCPU-minutes."]}}